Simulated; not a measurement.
{"formula": "Nd5As4O12Cl3", "space_group": "P2/c", "property": "band gap under pressure", "method": {"name": "r²SCAN, from cells of slightly less and more volume with the shape and atoms relaxed, at 0 K", "program": "our DFT code", "known_error": "In our tests of r²SCAN on nine mostly stiff crystals without moments, the gap's dE/d ln V was on average 1.0 eV from the measured one and its dE/dP 7 meV per GPa, though a soft crystal's error per GPa can be many times that; none of those tests used our PAW files with 4f in the core."}, "notes": ["With 4f held in the core, the band edges are those of the other electrons, and the real crystal may have a 4f level between them.", "The remaining notes are on the crystal's structure and ground state.", "Nd is calculated as trivalent, with its 4f electrons held in the core, so their moment and levels are left out. Its PAW file is pslibrary's, regenerated with an added f projector that was set by agreement with VASP.", "The gap in r²SCAN is usually too narrow, but the 4f levels that are left out, above all Pr's and Tb's, can really lie inside a wide gap, and make the real one narrower still."], "caution": "Some of these results are doubtful; see the notes after them.", "structure": {"cell": {"a": 10.289, "b": 5.442, "c": 16.91, "beta": 123.94}, "sites": [["Nd", "2e", 0, 0.2093, 0.25], ["Nd", "4g", 0.0043, 0.263, 0.5852], ["Nd", "4g", 0.3419, 0.2443, 0.5336], ["As", "4g", 0.2564, 0.263, 0.1494], ["As", "4g", 0.2706, 0.2383, 0.8618], ["O", "4g", 0.0908, 0.3207, 0.1527], ["O", "4g", 0.1382, 0.1563, 0.7431], ["O", "4g", 0.1746, 0.0131, 0.0641], ["O", "4g", 0.1809, 0.4917, 0.8792], ["O", "4g", 0.1862, 0.4992, 0.0558], ["O", "4g", 0.1914, 0.0144, 0.9031], ["Cl", "2f", 0.5, 0.7546, 0.25], ["Cl", "4g", 0.4946, 0.2544, 0.4181]], "relaxed_in": "r²SCAN", "starting_structure": "a calculated one from the Materials Project"}, "values": {"gap_slope_with_pressure_meV_per_GPa": 33.7, "gap_slope_with_log_volume_eV": -2.33, "least_direct_gap_slope_with_log_volume_eV": null, "hydrostatic_bulk_modulus_GPa": 69.2}, "ground_state": {"method": "r²SCAN", "program": "our DFT code", "energy_above_hull_meV_per_atom": 0, "band_gap_eV": 4.18, "magnetic_order_without_4f_moments": "none"}, "notes_on_the_results": {"notes": ["With 2% less and more volume (steps of 0.02 in ln V), and the shape and atoms relaxed, the pressure changes by +1.50 and −1.27 GPa, which is a bulk modulus of 69.2 GPa. Each 1% of volume changes a by 0.43%, b by 0.18% and c by 0.16%, and the angles too.", "The r²SCAN gap changes by +46 meV when squeezed and by −48 meV when stretched, so dE/d ln V is −2.33 eV and dE/dP is 33.7 meV per GPa.", "The least direct gap changes by +34 meV when squeezed and by −43 meV when stretched. Those make no single slope. The squeezed side alone gives a dE/d ln V of −1.72 eV and the stretched side −2.17, and neither counts as a result."]}, "run_times": {"this_property": ["Our DFT code, r²SCAN relaxation in a fixed cell, 7 runs (48 atoms, 60 k-points): from 70 s (3 steps) to 2.7 min (5 steps) on 16 vCPUs (Intel Xeon), summing to 12 min.", "Our DFT code, r²SCAN single point with band energies, 3 runs (48 atoms, 16 k-points): from 41 s (bands at 38 k-points) to 60 s (bands at 49 k-points) on 16 vCPUs (Intel Xeon), summing to 2.5 min.", "Together these used 4.0 vCPU-hours."]}}